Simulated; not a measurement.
{"film": "amorphous In–Ga–Zn oxide (In:Ga:Zn = 3:2:1)", "defect": "one H in an oxygen vacancy", "series": "Single H atoms in oxygen vacancies in amorphous In–Ga–Zn oxide (In:Ga:Zn = 3:2:1), from site to site", "method": "Plane-wave PAW DFT in our DFT code, at the one k-point (¼, ¼, ¼) and at the film's own fixed lattice. r²SCAN found the structures, with the middle of a smooth cutoff at 330 eV in the searches and then at 540 eV. HSE06, DD-PBE0 and HISS are single points at those structures, at 510 eV. DD-PBE0 has 1/ε∞ = 0.267 of exact exchange, by the film's calculated ε∞, and HISS is a double range-separated hybrid. An even number of electrons was relaxed without spin, and then tested for a lower magnetic state in r²SCAN, but in the hybrids only at saddles with a narrow gap. \"HSE06, relaxed\" is no single point, but has each structure converged again in HSE06. At each charge DFT relaxed starting structures about the site, and for a full shell that stayed there a learned potential proposed more. The lowest form at the site was taken, which needn't be the lowest in the cell. Where hops were searched, it then settled, step by step, into any lower minimum that it reaches with its electrons kept, either over less than 0.2 eV or, if that minimum is no hop away, by a way no higher than its lowest hop. Values are for the settled form unless they say otherwise. Only forms with the H on metal were searched, and a hydroxyl beside trapped electrons may lie lower. Further electrons count as the defect's if a metal within 4.2 Å of the H has a good share of them, so their trap may be a new bond beside it. Some starts at −1 moved metals or an O by 1 to 3 Å to make room for one, and how fast such a form arises is unknown. The learned potential followed up only the first round of those starts, and only where that gave a new or lower form. A formation energy has the Fermi level at the conduction edge, counts O from ½O₂ and H from ½H₂ at rest, and has Kumagai and Oba's correction for a charge's images. A level (q/q′) is the Fermi level at which those charges tie. Levels are counted from the same method's conduction edge in the perfect cell, with its atoms at rest, so a negative one is in the gap and a positive one in the band. That edge is at Γ, from a 2×2×2 mesh. Electrons that spread over more than a quarter of the atoms are the band's, and give no value. Atoms' shares and charges, lengths and harmonic wavenumbers are r²SCAN's. A free energy adds the ideal gas and three modes for each atom that comes or goes, and no other change in the film's vibrations or edges. To see whether the glass itself had relaxed, each full shell's form was undone, with any missing O put back in the best of up to 25 holes. A form one hop away wasn't, and may include such a gain. It's the end of one of the lowest few hops, and others may end lower. In, Ga and Zn count as bonded to O within 2.65, 2.35 and 2.5 Å, and to H within 2.45, 2.2 and 2.25. A bond to O is broken or made if it passes that by 0.15 Å on both sides. Coordinates are in Å from the O, the vacant site, the H or the middle of two H.", "film's_making": "The film is modelled by 8 cubic, periodic and stoichiometric cells of 174 atoms, with no surface and no hydrogen of their own. A learned potential cooled each from a melt, at 10 K/ps from 1,900 to 700 K, at no pressure. r²SCAN relaxed the cells to zero pressure, though a cube keeps a shear stress of about 1 GPa, and aged them: it put a vacancy (neutral, and +2) or a proton at each O, or a hydride beside each metal atom, relaxed, undid that and relaxed again, and kept any form that was over 0.04 eV lower with no O–O or metal–metal bond. A wider search can still find lower ones. A sputtered or ALD film isn't made so, and its structure may differ.", "known_errors": "At 34 sites r²SCAN's search was repeated with twice the effort and another seed. Of their 60 forms, 49 kept their energy within 0.05 eV. Seven came out lower, by up to 0.4 eV (about 30% of r²SCAN's gap), and four higher, by up to 0.75. Forms in five compositions were relaxed again in cells eight times as large, in r²SCAN at the lower cutoff and with no new search. Some bare vacancies then gave their electrons to the band, and fell by 0.4 to 1.5 eV (30% of r²SCAN's gap or more), so the small cell can hold forms that a film wouldn't. They were all three neutral ones whose filled level lay within 0.3 eV of the conduction edge, three of 13 from there to 0.7, and seven of nine at +1 within 0.6, but none of 13 deeper forms. With electrons kept at the defect, 39 levels moved by 0.05 eV (root mean square; 4% of that gap), and 81 formation energies by 0.06, but 20 others, in which more than five atoms move over 0.5 Å, by 0.18 (15%). At the same structures, 16 r²SCAN levels differed in VASP by 0.04 eV, and 40 formation energies by 0.07 (root mean squares; 3 and 5% of the gap). From each method's conduction edge, 29 levels lay on average 0.57 eV higher in r²SCAN than in the RPA with G₀W₀'s edge, and 0.40 higher in HSE06 (19 and 14% of G₀W₀'s gap). DD-PBE0's and HISS's differed from the RPA's by 2 and 5% of it (root mean squares), though their gaps are 17% wider. Those tests were made before starts that rearrange the film were added at −1. With about twice the starts, that form's energy then stayed within 0.05 eV at 11 of 16 sites, fell at two, by up to 0.7 eV (about half of r²SCAN's gap), and rose at three, by up to 0.5. In cells eight times as large, 20 forms with two electrons trapped beside one H were relaxed again too. Five of the nine whose filled level lay over r²SCAN's conduction edge or within 0.3 eV of it gave them to the band, but none of 11 deeper ones. With their electrons kept, their levels moved by 0.05 eV (root mean square; 3% of r²SCAN's gap). ", "lab_check": "We found no measured thermodynamic level or formation energy of this defect in an amorphous film, so those and their trends with composition are unchecked. In crystalline ZnO, r²SCAN makes H on an O site a shallow donor, as is observed. Five of hydrogen's harmonic wavenumbers in crystalline ZnO and In₂O₃ were 5.3% from measured ones in r²SCAN (root mean square, with the stretches' anharmonicity taken out), which just misses our bar of 5%. This defect's two were 8% low and 5% high. HSE06's gap of amorphous InGaZnO₄ is 21% under measured ones, and DD-PBE0's and HISS's are 8 to 9% over.", "cell": {"atoms": "In36 Ga24 Zn12 O102", "side_Å": 12.99, "film's_density_g/cm³": 6.15}, "site": "cell 3, site 118 (In2Ga2), an O that was chosen at random, apart from its cell's others", "that_O_in_the_perfect_film": {"its_metals_(and_how_many_O_each_has)": "Ga at 1.85 Å (4 O), Ga at 1.97 Å (5 O), In at 2.25 Å (6 O), In at 2.63 Å (6 O)", "Bader_charge_e": -1.32, "electron's_potential_energy_over_the_mean_at_O_eV": -0.63, "atoms_within_3.5_Å_xyz": "O 0.00 0.00 0.00; Ga 1.27 -1.17 -0.68; Ga -1.19 0.85 -1.32; In 0.94 0.94 1.82; In -1.98 -0.66 1.61; O -1.05 1.15 2.36; O -2.82 0.24 -0.09; O 1.21 -2.67 0.38; O -1.51 2.54 -0.67; O 1.02 -1.51 -2.44; O 2.04 2.31 -0.12; O 0.19 1.72 -2.56; O 2.93 -0.33 -0.95; O -1.84 -0.17 -2.73; O 1.33 -0.83 2.98; O -1.97 -2.72 0.94"}, "cell's_gap_eV": {"r²SCAN": 1.45, "HSE06": 2.5, "DD-PBE0": 3.36, "HISS": 3.44, "HSE06, relaxed": 2.59}, "calculated_static_permittivity_in_the_correction": 14.0, "charges": [{"charge": "+1", "starting_structures": "29", "hydrogen_is": "H on metal", "hydrogen": [{"nearest_O_Å": 2.506, "its_metals": "Ga at 1.69 Å (4 O), In at 1.91 Å (5 O)", "Bader_charge_e": -0.47}], "has_settled_at_another_O_site": {"its_metals_(and_how_many_O_each_has)": "Ga at 1.89 Å (4 O), Zn at 1.94 Å (4 O), In at 2.11 Å (6 O), In at 2.19 Å (6 O)", "Bader_charge_e": -1.3, "electron's_potential_energy_over_the_mean_at_O_eV": -0.05}, "from_the_chosen_site_Å": 2.65, "film's_change": {"furthest_move": "O by 2.74 Å", "move_over_0.5_Å": "13 O, 2 In and 1 Ga", "bonds_broken": "6 In–O, 3 Ga–O and 5 Zn–O", "bonds_made": "9 In–O, 5 Ga–O and 3 Zn–O"}, "atoms_within_3.5_Å_xyz": "H 0.00 0.00 0.00; Ga 0.22 -0.45 1.61; In -1.49 0.70 -0.97; O 1.79 0.62 1.64; O -1.54 -1.23 1.70; O -0.78 2.51 0.15; O 1.33 -1.34 -1.91; O -1.90 -1.42 -1.32; In 1.22 2.42 0.64; O -0.08 1.09 -2.65; O 0.94 -2.15 1.70; O -3.02 1.08 0.55; Ga -0.22 -2.35 -2.24; O -0.37 0.50 3.20; Ga 1.39 0.11 -3.03; O 2.89 1.72 -0.53; In -2.06 -2.74 0.40", "H's_wavenumbers_cm⁻¹": [1614, 952, 765], "formation_energy_eV": {"r²SCAN": 3.3, "HSE06": 3.38, "DD-PBE0": 3.76, "HISS": 4.0, "HSE06, relaxed": 3.44}, "of_which_the_images'_correction_in_r²SCAN_eV": 0.07, "formation_energy_at_the_chosen_site,_before_it_settles_eV": {"r²SCAN": 3.67, "HSE06": 3.61, "DD-PBE0": 3.99, "HISS": 4.15, "HSE06, relaxed": 3.65}, "to_add_for_a_free_energy_eV": {"note": "Those two gases can't be in equilibrium together. In H₂, water sets a far lower potential for O, which wasn't calculated."}}, {"charge": "0", "starting_structures": "4, of which 4 gave electrons to the conduction band", "no_form": "r²SCAN found none here, and the hybrids weren't tried."}, {"charge": "−1", "starting_structures": "73, of which 41 gave electrons to the conduction band, 6 went to another place or bonding and 1 trapped their charge elsewhere in the film", "hydrogen_is": "H on metal", "hydrogen": [{"nearest_O_Å": 2.489, "its_metals": "Ga at 1.59 Å (4 O), Ga at 1.96 Å (3 O)", "Bader_charge_e": -0.48}], "trapped_electrons": {"of_the_highest_filled_level": "In with 3 O has 20% (and gains 0.68 e), Ga with 3 O has 14% (and gains 0.49 e)", "closest_of_those_metals": "In–Ga at 2.74 Å, against 3.29 in the perfect film"}, "from_the_chosen_site_Å": 0.81, "film's_change": {"furthest_move": "O by 0.91 Å", "move_over_0.5_Å": "1 O", "bonds_broken": "1 In–O", "bonds_made": "1 In–O"}, "atoms_within_3.5_Å_xyz": "H 0.00 0.00 0.00; Ga -0.80 1.01 -0.93; Ga 1.78 -0.78 0.19; O 1.49 -1.16 -1.62; O -2.46 0.30 0.51; O -1.42 -0.03 -2.32; Zn -0.29 -1.66 -2.18; In -1.63 -0.59 2.21; In 1.43 0.91 2.32; O -1.14 2.65 -0.17; O 0.67 1.97 -2.00; O -0.58 1.19 2.84; O 1.67 -2.51 0.98; O -0.80 -3.08 -0.93; O -1.51 -2.62 1.53", "H's_wavenumbers_cm⁻¹": [1736, 852, 627], "trapped_electrons'_Kohn–Sham_level_eV": {"r²SCAN": -0.18, "HSE06": -0.75, "DD-PBE0": -1.53, "HISS": -1.28, "HSE06, relaxed": -0.92}, "formation_energy_eV": {"r²SCAN": 5.13, "HSE06": 4.71, "DD-PBE0": 4.38, "HISS": 4.7, "HSE06, relaxed": 4.66}, "of_which_the_images'_correction_in_r²SCAN_eV": 0.1, "to_add_for_a_free_energy_eV": {"for its H, against 0.05 bar of H₂": {"100 °C": 0.31}, "note": "Those two gases can't be in equilibrium together. In H₂, water sets a far lower potential for O, which wasn't calculated."}}], "level_(+1/−1)_from_the_conduction_edge_eV": {"r²SCAN": 0.91, "HSE06": 0.66, "DD-PBE0": 0.31, "HISS": 0.35, "HSE06, relaxed": 0.61}, "stable_charge_at_the_conduction_edge,_before_any_hop": {"r²SCAN": "+1", "HSE06": "+1", "DD-PBE0": "+1", "HISS": "+1", "HSE06, relaxed": "+1"}, "those_methods_agree_on_it": true, "formation_energy_of_this_site's_vacancy_with_no_H,_before_any_settling_elsewhere,_by_charge_eV": {"+2": {"r²SCAN": 3.38, "HSE06": 3.43, "DD-PBE0": 4.17, "HISS": 4.32, "HSE06, relaxed": 3.54}, "0": {"r²SCAN": 3.96, "HSE06": 3.66, "DD-PBE0": 3.69, "HISS": 4.0, "HSE06, relaxed": 3.66}}, "energy_of_filling_it_from_H₂,_for_each_H,_with_electrons_at_the_conduction_edge_eV": {"from charge 0 to +1": {"r²SCAN": -0.29, "HSE06": -0.05, "DD-PBE0": 0.29, "HISS": 0.14, "HSE06, relaxed": -0.01}, "from charge +2 to +1": {"r²SCAN": 0.29, "HSE06": 0.19, "DD-PBE0": -0.18, "HISS": -0.17, "HSE06, relaxed": 0.11}}, "notes": ["At charge +1, it settled outside the places or the bonding that were searched, and the values are for where it went.", "At charge +1, the film doesn't go back once the defect is undone, but in r²SCAN stays 0.07 eV over where it began.", "At charge −1, in r²SCAN, the highest filled level lies over the conduction edge or within 0.3 eV of it, so in a larger cell the band may take its electrons.", "At charge −1, a start whose charge was trapped further off, and so doesn't count as this defect's, lay 0.1 eV lower in the search.", "At charge −1, a start in which the vacancy or its H went to another place or bonding lay 0.2 eV lower in the search."], "note_on_the_runs": "A run of rough relaxations has up to four, with the time of all and the steps of the longest.", "run_times": ["rough r²SCAN relaxations of a search, in our DFT code, 30 runs (174 atoms): 58 to 778 s each on 8 vCPUs (AMD EPYC).", "relaxations with a learned potential, and not DFT, 2 runs (174 atoms): 7 to 10 s each on one shared H100.", "rough r²SCAN relaxations of a search, in our DFT code, 31 runs (174 atoms): 121 to 1,539 s each on 4 vCPUs (AMD EPYC, Intel Xeon).", "r²SCAN relaxation and single point, in our DFT code, 5 runs (174 atoms): 182 to 342 s each on 8 vCPUs (AMD EPYC, Intel Xeon).", "single points in HSE06, DD-PBE0, HISS, with the search for lower states, in our DFT code, 3 runs (174 atoms): 955 to 1,761 s each on 16 vCPUs (AMD EPYC, Intel Xeon).", "HSE06 relaxation and single point, in our DFT code, 3 runs (174 atoms): 684 to 1,393 s each on 16 vCPUs (AMD EPYC, Intel Xeon).", "r²SCAN force constants by finite differences, in our DFT code, 3 runs (174 atoms): 179 to 281 s each on 8 vCPUs (AMD EPYC, Intel Xeon).", "the molecule O₂ in each method, in our DFT code (2 atoms): 291 s on 8 vCPUs (AMD EPYC).", "the molecule H₂ in each method, in our DFT code (2 atoms): 179 s on 8 vCPUs (AMD EPYC).", "single points in HSE06, DD-PBE0, HISS, with the search for lower states, in our DFT code (174 atoms): 47 s on one H200.", "HSE06 relaxation and single point, in our DFT code (174 atoms): 20 s on one H200.", "single points in r²SCAN, HSE06, DD-PBE0, HISS, with the search for lower states, in our DFT code (174 atoms): 126 s on one H200.", "single points in HSE06, with the search for lower states, in our DFT code (174 atoms): 36 s on one H200."]}